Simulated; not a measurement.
{"formula": "Cs3LiNp3S8", "space_group": "R-3m", "property": "Mössbauer parameters", "of": {"nucleus": "237Np"}, "method": {"name": "r²SCAN+rVV10", "program": "dft", "known_error": "In our tests its isomer shifts missed 6 measured ones by 6 mm/s on average, of a range of 92."}, "notes": ["The parameters are for atoms at rest. They are calculated with harder PAW data than usual. Velocities are for the γ ray of 59.54 keV. The coupling is eQVzz, for the ground level's tabulated quadrupole moment Q of +3886 mb (Stone, IAEA, INDC(NDS)-0833, 2021).", "The isomer shift is against NpAl₂, from the density at the nucleus by a straight line that is fitted to the measured shifts of 6 sites. So few sites, of which only one is in a metal, make the known error itself unsure. The one of Np(VI) was missed by 16 mm/s when it was left out of the fit. We haven't compared this nucleus's calculated couplings with measured ones.", "Spin–orbit coupling is left out, which can move the gradients at and beside Np. In our tests it moved some heavy elements' by next to nothing, and Bi's in Bi₂Se₃ by over half.", "The gradients are those of the magnetic state, whose order, uneven filling of the orbitals or slight distortion can give a site a gradient or an asymmetry that the structure's symmetry forbids.", "The remaining notes are on the crystal's structure and ground state.", "A partly filled 5f shell has several states in r²SCAN, and a calculation can end in one that is up to 0.1 eV per atom above the lowest, with another gap and another ranking of the magnetic orders.", "The ground state's moments on neptunium are the spins alone, without the orbital moments that spin–orbit coupling brings. The real moments on neptunium, and their order, may be quite different, or they may vanish.", "r²SCAN puts the filled 5f levels of neptunium too high and the empty ones too low, so the real gap may be much wider than r²SCAN's.", "r²SCAN+rVV10 can choose the wrong magnetic order, or give one to a crystal that really has none."], "structure": {"cell": {"a": 8.057, "c": 24.097}, "sites": [["Cs", "9d", 0.5, 0, 0.5], ["Li", "3a", 0, 0, 0], ["Np", "9e", 0.5, 0, 0], ["S", "6c", 0, 0, 0.2715], ["S", "18h", 0.1603, 0.8397, 0.6082]], "relaxed_in": "r²SCAN+rVV10", "starting_structure": "a calculated one from the Alexandria database"}, "values": {"sites": {"Np": {"isomer_shift_mm_per_s": -3, "quadrupole_coupling_mm_per_s": null}}}, "ground_state": {"method": "r²SCAN+rVV10", "program": "dft", "energy_above_hull_meV_per_atom": 37, "magnetic_order": "antiferromagnetic"}, "notes_on_the_results": {"notes": ["At Np the calculation gives a quadrupole coupling eQVzz of +34.55 to +43.77 mm/s, from Vzz = +17.7 to +22.4 and η = 0.04 to 0.43, with Vzz in 10²¹ V/m².", "No quadrupole coupling is given as a value, since the f shell may be partly filled, and this calculation can't be relied on for which of its orbitals are filled.", "No hyperfine field is given, since at Np it usually comes mostly from the 5f electrons' orbital moment, which needs spin–orbit coupling."]}, "run_times": {"this_property": ["r²SCAN+rVV10 single point with electric field gradients, with its SCF unconverged (30 atoms, 48 k-points, spin-polarised, 800 eV cutoff): 24 min on 16 vCPUs (AMD EPYC).", "r²SCAN+rVV10 single point with electric field gradients (30 atoms, 48 k-points, spin-polarised, 800 eV cutoff): 46 min on 32 vCPUs (Intel Xeon).", "Together these used 31 vCPU-hours."]}}